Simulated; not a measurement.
{"formula": "Mg5NiRh4", "space_group": "P4/mmm", "property": "plasma frequency and Fermi velocity", "method": {"name": "r²SCAN", "program": "The DFT code and BoltzTraP2 26.3.1", "known_error": "In our tests on 28 metals, its plasma frequencies missed the measured ones by 13% in the median and were mostly too high, most of all in the magnets Fe and FeSn, at 1.7 and 2.6 times the measured."}, "notes": ["BoltzTraP2 interpolated the bands from 506 irreducible k-points. The sums over the Fermi surface are at 300 K, without spin–orbit coupling. The plasma frequency is Drude's, unscreened. All electrons are taken to have one mean free path λ, which isn't calculated. Correlations that make electrons heavier are left out.", "These are the figures of the magnetic order that is given, and can change much with that order."], "caution": "The crystal's structure or ground state is in some doubt; see the notes after the results.", "structure": {"cell": {"a": 3.09, "c": 15.257}, "sites": [["Mg", "1a", 0, 0, 0], ["Mg", "2g", 0, 0, 0.2023], ["Mg", "2g", 0, 0, 0.4022], ["Ni", "1d", 0.5, 0.5, 0.5], ["Rh", "2h", 0.5, 0.5, 0.1013], ["Rh", "2h", 0.5, 0.5, 0.3052]], "relaxed_in": "r²SCAN", "starting_structure": "a calculated one from the Alexandria database"}, "values": {"plasma_frequency_eV": 5.69, "rms_fermi_velocity_1e5_m_per_s": 6.55, "resistivity_times_mean_free_path_1e-16_ohm_m2": 10.4, "lowest_plasma_frequency_eV": 4.55, "highest_plasma_frequency_eV": 6.19, "resistivity_times_mean_free_path_along_best_axis_1e-16_ohm_m2": 8.5, "resistivity_times_mean_free_path_along_worst_axis_1e-16_ohm_m2": 18.4}, "ground_state": {"method": "r²SCAN", "program": "dft", "energy_above_hull_meV_per_atom": 16, "magnetic_order": "antiferromagnetic", "kind_of_order_is_decided_in_this_method": false}, "notes_on_the_results": {"notes": ["The plasma frequency is 6.19 eV in the ab plane and 4.55 along c, with a root mean square of 5.69. On their own k-mesh, these sums have 0.42 states per eV and atom at the Fermi level.", "The resistivity times λ is 8.50 × 10⁻¹⁶ Ω m² in the ab plane and 18.4 along c, with a harmonic mean of 10.4.", "The remaining notes are on the crystal's structure and ground state.", "The magnetic order is undecided, since the lowest states are too close to rank with confidence. DFT often gives a metal weak moments that the real one lacks, so this one's may not be real."]}, "run_times": {"this_property": ["r²SCAN single point with band energies, 8 runs (20 atoms, 288 k-points, spin-polarised): from 36 s (bands at 42 k-points) to 1.7 min (bands at 320 k-points) on 16 vCPUs (AMD EPYC), summing to 9.4 min.", "BoltzTraP2, band interpolation and Boltzmann transport, 4 runs (20 atoms): from 16 s (46 bands, 42 irreducible k-points) to 37 s (50 bands, 506 irreducible k-points) on 4 vCPUs (AMD EPYC), summing to 1.9 min.", "Together these used 2.6 vCPU-hours."]}}